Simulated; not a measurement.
{"property": "charge levels of a point defect", "host": "β-Si₃N₄", "formula": "Si3N4", "space_group": "P6_3/m", "defect": "Ge on a site of Si", "symbol": "Ge_Si", "method": "The defects' values and the gaps are calculated by DFT, and not measured. The main ones are the hybrid HSE06's, with PBE0's and r²SCAN's beside them where those were obtained. The program is the DFT code, a plane-wave PAW code, at 420 eV, with one mean-value k-point in each supercell. In every functional the cell is held at r²SCAN's lattice, and the host's sites and the distances between them are r²SCAN's. At each charge r²SCAN relaxed many starts in the small cell (sites, bonds made or broken, spins and random moves), and the best of those in the main cell. HSE06 then relaxed the best few at the charges that might be stable, with further starts where a carrier might settle on one atom. PBE0, whose gap is wider, relaxed HSE06's lowest states again. Charged cells have Kumagai and Oba's correction (Phys. Rev. B 89, 195205), by our own code, with the static permittivity. Band edges are the perfect crystal's in the same functional, a hybrid's from a coarse mesh plus r²SCAN's change to a fine one, and they aren't shifted to the measured gap. As a check of the size, r²SCAN's lowest structures were relaxed again in the large cell. There is no spin–orbit coupling, dispersion term or vibrational energy. Each run's spin is collinear and fixed. Open shells with no net spin were tried only on dangling bonds in a covalent crystal, or where some moments had turned over by themselves. Holes on separate anions were mostly tried only with parallel spins, so their net spin is undecided.", "known_error": "Against 60 measured levels of pairs, most of them in Si and none a deep one in an oxide, this method's HSE06 missed by 0.09 eV on average and by at most 0.42, so close levels or spins may be in the wrong order, and 14 of the 60 came out metastable or at or beyond a band's edge. Against 18 measured binding energies HSE06 missed by 0.21 eV on average and by at most 0.74, nearly always binding too strongly. Other functionals' values weren't checked against measurements. Levels in wide-gap oxides and nitrides are probably less sure, since they move with the share of exact exchange. The large cell moved about 95% of r²SCAN's levels and bindings by 0.09 eV or less, though it tends to move a layered host's further. Searching 61 defects again, with three times the random moves, found a lower state in HSE06 for 5 of them, by 0.2 to 0.5 eV, and at 7 of 183 stable charges.", "definitions": "Each charge has the lowest sites, shape and spin that were found for it, so a level may join states on unlike sites. Levels are thermodynamic. Stable charges, structures and unlabelled values are HSE06's. A level at or just beyond an edge is of a localised state, and may lie inside the real gap, above all where HSE06's is too narrow. Another functional's values are for the same charges, from its own valence band, and may lie outside its own gap. They're left out where no such state was obtained in it, or its lowest isn't counted. A state isn't counted if a carrier has over 30% of its weight spread on the far half of the atoms, so shallow, hydrogen-like levels are missing, and such a donor or acceptor shows as charged across the gap. Nor is one in which the host breaks down at an extreme charge, by joining its anions with more holes than the parts bring or by further atoms leaving their sites, though most that have a milder charge's shape do count, as do most pairs with v_O at +2. Such states weren't searched in full. A state's energy is its cell's less the perfect cell's, with its electrons exchanged at the valence band's top and no reservoir for its atoms. Its nearest atoms are in Å from its middle. An atom's moment is the spin in its share of the cell, which can be a neighbour's dangling bond's. A small v is a vacancy.", "notes_with_values_in_HSE06_unless_they_name_another_method": [], "band_gap_eV": {"HSE06": 5.78, "PBE0": 6.54, "r2SCAN": 4.99}, "stable_charges_in_HSE06": [0, -2], "charge_transition_levels": [{"transition": "(0/-2)", "above_valence_band_eV": {"HSE06": 4.74, "PBE0": 5.13, "r2SCAN": 4.03, "r2SCAN_in_the_large_cell": 4.03}, "below_conduction_band_in_HSE06_eV": 1.03}], "levels_of_metastable_charges_between": [{"transition": "(0/-1)", "above_valence_band_eV": {"HSE06": 5.65, "r2SCAN": 4.94}, "below_conduction_band_in_HSE06_eV": 0.13}, {"transition": "(-1/-2)", "above_valence_band_eV": {"HSE06": 3.84, "r2SCAN": 3.12}, "below_conduction_band_in_HSE06_eV": 1.94}], "states": [{"method": "HSE06", "charge": 1, "stable_for_fermi_levels_eV": null, "net_spin_μB": 1, "structure": "One Ge lies on a 4-fold site of Si, with 4 N at 1.80 to 1.88 Å. Its largest moments, in μB, are 0.56 on N.", "energy_eV": {"HSE06": -3656.759}, "of_which_Kumagai_Oba_correction_eV": 0.249}, {"method": "HSE06", "charge": 0, "stable_for_fermi_levels_eV": [0.0, 4.74], "net_spin_μB": 0, "structure": "One Ge lies on a 4-fold site of Si, with 4 N at 1.81 to 1.82 Å.", "energy_eV": {"HSE06": -3656.939}, "of_which_Kumagai_Oba_correction_eV": 0, "nearest_atoms": ["Ge 0.00 0.00 0.00", "N 1.68 0.69 0.00", "N -0.87 0.45 1.53", "N -0.87 0.45 -1.53", "N 0.20 -1.81 0.00"]}, {"method": "HSE06", "charge": -1, "stable_for_fermi_levels_eV": null, "net_spin_μB": 1, "structure": "One Ge lies on a 4-fold site of Si, with 4 N at 1.88 to 1.93 Å. Its largest moments, in μB, are 0.34 on Ge, 0.17 on N and 0.17 on N.", "energy_eV": {"HSE06": -3651.289}, "of_which_Kumagai_Oba_correction_eV": 0.163}, {"method": "HSE06", "charge": -2, "stable_for_fermi_levels_eV": [4.74, 5.78], "net_spin_μB": 0, "structure": "One Ge lies between the sites, with 3 N at 1.94 to 2.00 Å. A 4-fold site of Si is empty, 1.62 Å from the Ge.", "energy_eV": {"HSE06": -3647.451}, "of_which_Kumagai_Oba_correction_eV": 0.764, "nearest_atoms": ["Ge 0.68 0.44 0.00", "N -2.37 -1.16 0.00", "N 0.32 -0.83 1.50", "N 0.32 -0.83 -1.50", "N -0.99 1.42 0.00"]}, {"method": "HSE06", "charge": -3, "stable_for_fermi_levels_eV": null, "net_spin_μB": 1, "structure": "One Ge lies between the sites, with 2 N at 1.97 to 2.05 Å. A 4-fold site of Si is empty, 1.86 Å from the Ge. Its largest moments, in μB, are 0.50 on Ge.", "energy_eV": {"HSE06": -3641.021}, "of_which_Kumagai_Oba_correction_eV": 1.757}, {"method": "HSE06", "charge": -4, "stable_for_fermi_levels_eV": null, "net_spin_μB": 0, "structure": "One Ge lies between the sites, with 3 N at 2.03 to 2.59 Å and 1 Si at 2.52 Å. A 4-fold site of Si is empty, 1.98 Å from the Ge. Of the host's other atoms, these have drawn together: Si–N from 3.11 to 1.81 Å. Of the host's other atoms, these have drawn apart: Si–N from 1.73 to 2.33 Å.", "energy_eV": {"HSE06": -3635.163}, "of_which_Kumagai_Oba_correction_eV": 3.109}], "search": {"charges_tried": [-4, -3, -2, -1, 0, 1, 2], "r2SCAN_relaxations_in_the_small_cell": 434, "r2SCAN_relaxations_in_the_main_cell": 33, "HSE06_relaxations": 10}, "host_crystal": {"lattice": "relaxed in r²SCAN", "primitive_cell_Å": ["0.0000 0.0000 -2.9056", "3.8027 -6.5865 0.0000", "-7.6055 0.0000 0.0000"], "atoms_Å": ["Si -4.0126 -3.9121 -2.1792", "Si 0.2099 -2.6744 -0.7264", "Si 1.3817 -5.4311 -0.7264", "Si -5.1844 -1.1554 -2.1792", "Si -2.2112 -1.5190 -2.1792", "Si -1.5916 -5.0676 -0.7264", "N -3.8027 -2.1955 -2.1792", "N 0.0000 -4.3910 -0.7264", "N -2.4278 -4.6168 -2.1792", "N -1.3750 -1.9697 -0.7264", "N -4.8211 -4.4109 -0.7264", "N 1.0184 -2.1756 -2.1792", "N 1.4094 -6.3806 -2.1792", "N -5.2121 -0.2059 -0.7264"], "static_permittivity_in_r2SCAN_xx_yy_zz": [7.7, 7.7, 7.7], "supercells": {"small": {"atoms": 84, "nearest_image_Å": 9.6}, "main": {"atoms": 168, "nearest_image_Å": 13.2, "matrix": [[0, 2, 1], [0, 1, -1], [-4, -1, 0]], "k_point": [0.105, -0.188, -0.292]}, "large": {"atoms": 336, "nearest_image_Å": 16.3}}}, "run_times": ["search of many r²SCAN relaxations, four at a time, in the small cell, 7 runs (84 atoms): 438 to 1,588 s each on 16 vCPUs (AMD EPYC).", "r²SCAN relaxation, in the main cell, 34 runs: 43 to 226 s each on 8 vCPUs (AMD EPYC).", "HSE06 band edges, in the primitive cell (14 atoms): 13 s on 32 vCPUs (AMD EPYC).", "r²SCAN band edges, in the primitive cell, 2 runs (14 atoms): 4 to 16 s each on 32 vCPUs (AMD EPYC).", "HSE06 relaxation, in the main cell, 11 runs: 5 to 19 s each on one H100.", "r²SCAN relaxation, in the large cell: 35 s on 32 vCPUs (AMD EPYC).", "r²SCAN relaxation, in the large cell, 4 runs: 5 to 9 s each on one H100.", "PBE0 relaxation, in the main cell, 6 runs: 5 to 10 s each on one H100.", "PBE0 band edges, in the primitive cell (14 atoms): 11 s on 32 vCPUs (AMD EPYC)."]}